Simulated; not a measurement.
{"material": "amorphous ZrO₂ on Ge₇Sn", "family": "amorphous insulators on silicon, germanium and other cubic channels", "design": {"channel": "Ge7Sn", "host": "Zr", "guest": null, "share": 0.1, "nitrogen": 0}, "what": "one periodic stack of amorphous ZrO₂ and Ge₇Sn(001), with two interfaces", "formula": "Sn12Zr43Ge76O102", "method": "A stack is periodic, with two abrupt interfaces on Ge₇Sn(001), and has no native oxide, interlayer, hydrogen or fixed charge. The insulator has just enough extra anions to take the electrons of the faces' cut bonds. The channel is an unstrained, ordered cell of eight atoms, and not a random alloy. The insulator was melted and quenched between the faces by the learned potential PET-MAD, with every mass set to 25 u, under restraints that keep the channel whole, its back bonds free of anions, the anions apart and the film unpolarised. Then r²SCAN relaxed it for up to about eight steps at one k-point, with the channel's inner planes held, and lined up the two sides by the potentials at their atoms. The insulator's edges are medians over 6 cells of the glass alone, which PET-MAD quenched and r²SCAN relaxed. They are from PBE0 with 1/ε∞ of exact exchange, in one snapshot of PET-MAD's zero-point and 300 K vibrations. The channel's edges are HSE06's at r²SCAN's lattice, with the valence edge raised as spin–orbit coupling raises r²SCAN's. The code is our DFT code, but for the channel's lattice and spin–orbit shift and the glass's ε∞, which are VASP's.", "check_against_measurements": {"summary": "This method failed its check, against internal photoemission from one group on 12 channels and photoemission from seven groups on silicon. Between channels, a change in the insulator's conduction edge over the channel's valence edge was 0.68 eV off (root mean square), where 0.5 was allowed and predicting no change gives 0.70. A change of insulator was 0.69 eV off for electrons, against 0.64, and 0.87 for holes, against 0.92. Without silica, both were about twice as far off as predicting no change. Against internal photoemission, the conduction edges of insulators other than silica lay 0.5 eV too low on silicon, on average, and 0.5 eV too high on germanium. Barriers for holes were 0.7 eV too high on average, and Al₂O₃'s and HfO₂'s on silicon 0.9 to 2.3 eV too high. Nine of the alloy channels weren't compared, SiGe among them. The channel's gap, which the barrier for electrons subtracts, is unchecked, as are the density, the permittivity and the bonds.", "properties": {}}, "caveats": ["The potential feels no long-range field, and it sets where the ions near the interface end up, and so the interface's dipole. Melting eight pairs again in r²SCAN moved their mean barriers by up to 0.7 eV, and the standard errors leave that out.", "A stack has a gap if r²SCAN gives it over 0.3 eV at its one k-point. The others are averaged in, and the mean is unsound if they are the majority.", "By our own rule, a cell is partly crystallised if its cations' strongest Bragg peak is over half a perfect crystal's. Glassy ones have 0.15 to 0.4 of it, and some lie between.", "The hybrid's gaps of these glasses can miss those of real films by about 2 eV either way. Silica's is 9.9 eV against a measured 8.9 (Afanas'ev and Stesmans, 2000)."], "caution": "Some of these results are doubtful; see the notes after them.", "this_stack": {"electron_barrier_ev": 2.317, "hole_barrier_ev": 3.112, "r2scan_gap_at_one_k_point_ev": 0.527}, "mean_of_all_stacks": {"electron_barrier_ev": 2.315, "hole_barrier_ev": 3.113, "percent_with_a_gap": 90.0}, "partly_crystallised": false, "strongest_bragg_peak_of_the_cations": 0.189, "mean_atom_of_the_channel_faces": {"bonds_to_insulator_anions": 2.062, "bonds_to_insulator_cations": 0.0, "bonds_along_the_face": 0.0, "share_with_under_four_bonds": 0.0}, "largest_force_left_ev_angstrom": 0.089, "quench_ps": 13.8, "structure_from_learned_potential": {"lattice_angstrom": [[11.592, 0.0, 0.0], [0.0, 11.592, 0.0], [0.0, 0.0, 31.722]], "sites_fractional": [["Ge", 0.0516, 0.0277, 0.4612], ["Ge", 0.2475, 0.2368, 0.4546], ["Ge", 0.0512, 0.4902, 0.4678], ["Ge", 0.2401, 0.6926, 0.4878], ["Ge", 0.5137, 0.9624, 0.4643], ["Ge", 0.7239, 0.2686, 0.4604], ["Ge", 0.5331, 0.5343, 0.4636], ["Ge", 0.7483, 0.7227, 0.4598], ["Ge", 0.1233, 0.3615, 0.4107], ["Sn", 0.3995, 0.1128, 0.4151], ["Ge", 0.1507, 0.8686, 0.4167], ["Sn", 0.3641, 0.6396, 0.418], ["Ge", 0.6202, 0.3923, 0.4109], ["Sn", 0.8674, 0.1207, 0.4203], ["Ge", 0.6311, 0.8545, 0.4126], ["Sn", 0.9057, 0.6143, 0.4166], ["Ge", 0.9927, 0.245, 0.3666], ["Ge", 0.2528, 0.9994, 0.3669], ["Ge", 0.0122, 0.7627, 0.3679], ["Ge", 0.2456, 0.4954, 0.368], ["Ge", 0.5067, 0.2584, 0.3663], ["Ge", 0.7463, 0.9919, 0.3682], ["Ge", 0.5004, 0.7502, 0.3655], ["Ge", 0.7574, 0.5025, 0.367], ["Ge", 0.125, 0.125, 0.3213], ["Ge", 0.375, 0.375, 0.3213], ["Ge", 0.125, 0.625, 0.3213], ["Ge", 0.375, 0.875, 0.3213], ["Ge", 0.625, 0.125, 0.3213], ["Ge", 0.875, 0.375, 0.3213], ["Ge", 0.625, 0.625, 0.3213], ["Ge", 0.875, 0.875, 0.3213], ["Ge", 0.0041, 0.9959, 0.2771], ["Ge", 0.2459, 0.2541, 0.2771], ["Ge", 0.0041, 0.4959, 0.2771], ["Ge", 0.2459, 0.7541, 0.2771], ["Ge", 0.5041, 0.9959, 0.2771], ["Ge", 0.7459, 0.2541, 0.2771], ["Ge", 0.5041, 0.4959, 0.2771], ["Ge", 0.7459, 0.7541, 0.2771], ["Ge", 0.125, 0.375, 0.2299], ["Sn", 0.375, 0.125, 0.2299], ["Ge", 0.125, 0.875, 0.2299], ["Sn", 0.375, 0.625, 0.2299], ["Ge", 0.625, 0.375, 0.2299], ["Sn", 0.875, 0.125, 0.2299], ["Ge", 0.625, 0.875, 0.2299], ["Sn", 0.875, 0.625, 0.2299], ["Ge", 0.0041, 0.2541, 0.1827], ["Ge", 0.2459, 0.9959, 0.1827], ["Ge", 0.0041, 0.7541, 0.1827], ["Ge", 0.2459, 0.4959, 0.1827], ["Ge", 0.5041, 0.2541, 0.1827], ["Ge", 0.7459, 0.9959, 0.1827], ["Ge", 0.5041, 0.7541, 0.1827], ["Ge", 0.7459, 0.4959, 0.1827], ["Ge", 0.125, 0.125, 0.1385], ["Ge", 0.375, 0.375, 0.1385], ["Ge", 0.125, 0.625, 0.1385], ["Ge", 0.375, 0.875, 0.1385], ["Ge", 0.625, 0.125, 0.1385], ["Ge", 0.875, 0.375, 0.1385], ["Ge", 0.625, 0.625, 0.1385], ["Ge", 0.875, 0.875, 0.1385], ["Ge", 0.999, 0.0007, 0.0952], ["Ge", 0.2557, 0.2493, 0.0954], ["Ge", 0.0026, 0.4956, 0.0934], ["Ge", 0.2542, 0.751, 0.094], ["Ge", 0.5027, 0.9977, 0.0916], ["Ge", 0.7489, 0.2536, 0.0915], ["Ge", 0.4989, 0.5007, 0.0902], ["Ge", 0.7505, 0.7511, 0.0921], ["Ge", 0.1278, 0.3653, 0.0523], ["Sn", 0.3949, 0.1457, 0.0422], ["Ge", 0.1412, 0.8924, 0.0554], ["Sn", 0.3692, 0.6287, 0.0377], ["Ge", 0.631, 0.3817, 0.0445], ["Sn", 0.8674, 0.1128, 0.0422], ["Ge", 0.6235, 0.8708, 0.0453], ["Sn", 0.8833, 0.6269, 0.0425], ["Ge", 0.0307, 0.2273, 0.0054], ["Ge", 0.2345, 0.0294, 0.0048], ["Ge", 0.0339, 0.7695, 0.0095], ["Ge", 0.2483, 0.464, 0.999], ["Ge", 0.5505, 0.2454, 0.9902], ["Ge", 0.7191, 0.9994, 0.9923], ["Ge", 0.5234, 0.7477, 0.9909], ["Ge", 0.7228, 0.5277, 0.9955], ["O", 0.675, 0.3293, 0.6855], ["Zr", 0.5267, 0.997, 0.8106], ["Zr", 0.3313, 0.4009, 0.9108], ["Zr", 0.9543, 0.0753, 0.5791], ["O", 0.4936, 0.1693, 0.8223], ["O", 0.3666, 0.0972, 0.5586], ["O", 0.6752, 0.9123, 0.833], ["Zr", 0.7963, 0.363, 0.6386], ["Zr", 0.9069, 0.3273, 0.5359], ["O", 0.2995, 0.0401, 0.8657], ["O", 0.9933, 0.5548, 0.9066], ["O", 0.133, 0.4062, 0.7687], ["O", 0.9616, 0.8827, 0.5884], ["O", 0.8892, 0.5053, 0.6346], ["Zr", 0.6411, 0.5145, 0.8981], ["Zr", 0.6236, 0.193, 0.7263], ["Zr", 0.5911, 0.3703, 0.5614], ["O", 0.8974, 0.2527, 0.7933], ["O", 0.7505, 0.4732, 0.9448], ["Zr", 0.5412, 0.4551, 0.6804], ["O", 0.9902, 0.3123, 0.9625], ["O", 0.1133, 0.7483, 0.513], ["Zr", 0.4117, 0.6762, 0.8704], ["O", 0.7736, 0.3721, 0.5716], ["O", 0.844, 0.1523, 0.5329], ["O", 0.3933, 0.2524, 0.8882], ["O", 0.8203, 0.78, 0.5048], ["O", 0.0513, 0.8015, 0.6588], ["Zr", 0.2887, 0.786, 0.7643], ["Zr", 0.7206, 0.6033, 0.7727], ["O", 0.1826, 0.4872, 0.9474], ["Zr", 0.6582, 0.7332, 0.6861], ["O", 0.4322, 0.3201, 0.6545], ["Zr", 0.1439, 0.6571, 0.9149], ["O", 0.4722, 0.1174, 0.7186], ["Zr", 0.9134, 0.8855, 0.9194], ["Zr", 0.9146, 0.1327, 0.8481], ["O", 0.0917, 0.1433, 0.8336], ["O", 0.0507, 0.173, 0.7305], ["O", 0.6121, 0.371, 0.8588], ["O", 0.418, 0.3413, 0.5735], ["O", 0.2446, 0.0015, 0.6774], ["O", 0.5965, 0.6777, 0.8793], ["O", 0.4192, 0.913, 0.7669], ["Zr", 0.9125, 0.6546, 0.8545], ["O", 0.9107, 0.3164, 0.693], ["O", 0.3433, 0.5467, 0.6007], ["Zr", 0.031, 0.3864, 0.9094], ["O", 0.0429, 0.2182, 0.5502], ["O", 0.7815, 0.0344, 0.5962], ["O", 0.0093, 0.5253, 0.7153], ["O", 0.1966, 0.5369, 0.4851], ["O", 0.6198, 0.4413, 0.6201], ["Zr", 0.9687, 0.8226, 0.5308], ["O", 0.508, 0.8238, 0.9419], ["Zr", 0.2696, 0.1976, 0.8409], ["O", 0.9178, 0.0035, 0.804], ["O", 0.5534, 0.8794, 0.6828], ["Zr", 0.9831, 0.6199, 0.6652], ["O", 0.2917, 0.7684, 0.903], ["O", 0.3504, 0.5073, 0.6844], ["Zr", 0.1074, 0.0624, 0.7765], ["O", 0.8432, 0.3521, 0.478], ["O", 0.6939, 0.0985, 0.6786], ["O", 0.3394, 0.3875, 0.8175], ["Zr", 0.8976, 0.887, 0.6643], ["O", 0.7395, 0.1828, 0.859], ["O", 0.2594, 0.5563, 0.8767], ["O", 0.7359, 0.8441, 0.6413], ["O", 0.6671, 0.5635, 0.7124], ["O", 0.35, 0.369, 0.9743], ["O", 0.5748, 0.9572, 0.5728], ["Zr", 0.1856, 0.4958, 0.7134], ["O", 0.5968, 0.2005, 0.5891], ["O", 0.7822, 0.5273, 0.8553], ["O", 0.5834, 0.531, 0.7981], ["O", 0.133, 0.7042, 0.9745], ["O", 0.2832, 0.3082, 0.503], ["O", 0.4993, 0.469, 0.5144], ["Zr", 0.639, 0.9881, 0.6367], ["O", 0.6275, 0.1143, 0.9764], ["O", 0.9391, 0.0403, 0.8994], ["O", 0.8497, 0.7145, 0.6846], ["O", 0.1301, 0.1264, 0.9834], ["Zr", 0.9647, 0.3624, 0.7519], ["O", 0.5382, 0.0247, 0.8907], ["O", 0.2596, 0.1329, 0.7824], ["O", 0.6196, 0.6322, 0.9738], ["Zr", 0.3212, 0.4791, 0.5377], ["O", 0.1528, 0.3514, 0.6732], ["O", 0.307, 0.8295, 0.6098], ["O", 0.8649, 0.9308, 0.7219], ["Zr", 0.509, 0.3718, 0.7966], ["O", 0.6326, 0.0222, 0.4912], ["Zr", 0.786, 0.9051, 0.7777], ["Zr", 0.2122, 0.2067, 0.5538], ["Zr", 0.6378, 0.8484, 0.8913], ["Zr", 0.5722, 0.1978, 0.8845], ["O", 0.5153, 0.6453, 0.6594], ["Zr", 0.4323, 0.1868, 0.6145], ["Zr", 0.2833, 0.3959, 0.6299], ["O", 0.3423, 0.6711, 0.8132], ["O", 0.4618, 0.5193, 0.9021], ["Zr", 0.2137, 0.5275, 0.8125], ["O", 0.0617, 0.5909, 0.8287], ["O", 0.3285, 0.7819, 0.7022], ["O", 0.0282, 0.7732, 0.89], ["O", 0.7402, 0.9298, 0.9419], ["O", 0.2963, 0.968, 0.9601], ["O", 0.9536, 0.8687, 0.9791], ["O", 0.1667, 0.5991, 0.6586], ["Zr", 0.408, 0.9683, 0.7006], ["O", 0.92, 0.3169, 0.8697], ["O", 0.4665, 0.8464, 0.8558], ["Zr", 0.7774, 0.352, 0.8272], ["O", 0.2552, 0.2169, 0.617], ["O", 0.2167, 0.6198, 0.7556], ["O", 0.1639, 0.8953, 0.7717], ["O", 0.1612, 0.1264, 0.4825], ["O", 0.199, 0.3902, 0.5721], ["O", 0.3365, 0.6552, 0.5284], ["O", 0.5641, 0.3006, 0.9387], ["O", 0.9939, 0.9821, 0.5119], ["Zr", 0.3432, 0.6697, 0.6485], ["Zr", 0.0355, 0.2132, 0.6695], ["O", 0.0023, 0.4641, 0.5191], ["O", 0.4985, 0.3607, 0.7351], ["O", 0.8371, 0.7266, 0.8019], ["O", 0.18, 0.3293, 0.8816], ["O", 0.9203, 0.2363, 0.6179], ["O", 0.4211, 0.9002, 0.5039], ["O", 0.839, 0.4668, 0.777], ["O", 0.6554, 0.0328, 0.7674], ["O", 0.8045, 0.7742, 0.8888], ["Zr", 0.3711, 0.9348, 0.9055], ["Zr", 0.6822, 0.0971, 0.5443], ["O", 0.6662, 0.2881, 0.7815], ["Zr", 0.1593, 0.9282, 0.632], ["O", 0.1422, 0.0369, 0.582], ["O", 0.6453, 0.6261, 0.4827], ["O", 0.6779, 0.7687, 0.7481], ["Zr", 0.4089, 0.933, 0.5655], ["O", 0.6422, 0.2567, 0.51], ["O", 0.0051, 0.0384, 0.649], ["O", 0.455, 0.0259, 0.6363]]}, "structure_after_r2scan": {"lattice_angstrom": [[11.592, 0.0, 0.0], [0.0, 11.592, 0.0], [0.0, 0.0, 31.722]], "sites_fractional": [["Ge", 0.0488, 0.0224, 0.4587], ["Ge", 0.2433, 0.2312, 0.4537], ["Ge", 0.0465, 0.4856, 0.4667], ["Ge", 0.2384, 0.6807, 0.4876], ["Ge", 0.5097, 0.9581, 0.4624], ["Ge", 0.7215, 0.2622, 0.4592], ["Ge", 0.5308, 0.5286, 0.4628], ["Ge", 0.745, 0.7185, 0.4586], ["Ge", 0.1203, 0.3562, 0.4106], ["Sn", 0.3968, 0.1112, 0.4148], ["Ge", 0.1526, 0.8683, 0.4143], ["Sn", 0.3615, 0.633, 0.4189], ["Ge", 0.62, 0.3892, 0.4103], ["Sn", 0.8635, 0.1156, 0.42], ["Ge", 0.6275, 0.8496, 0.412], ["Sn", 0.9065, 0.6165, 0.4162], ["Ge", 0.9892, 0.2423, 0.366], ["Ge", 0.2501, 0.9999, 0.3652], ["Ge", 0.013, 0.7645, 0.3662], ["Ge", 0.2425, 0.4925, 0.3678], ["Ge", 0.5055, 0.2568, 0.3656], ["Ge", 0.7429, 0.9889, 0.3674], ["Ge", 0.4962, 0.7464, 0.3653], ["Ge", 0.7575, 0.5016, 0.3668], ["Ge", 0.125, 0.125, 0.3213], ["Ge", 0.375, 0.375, 0.3213], ["Ge", 0.125, 0.625, 0.3213], ["Ge", 0.375, 0.875, 0.3213], ["Ge", 0.625, 0.125, 0.3213], ["Ge", 0.875, 0.375, 0.3213], ["Ge", 0.625, 0.625, 0.3213], ["Ge", 0.875, 0.875, 0.3213], ["Ge", 0.0041, 0.9959, 0.2771], ["Ge", 0.2459, 0.2541, 0.2771], ["Ge", 0.0041, 0.4959, 0.2771], ["Ge", 0.2459, 0.7541, 0.2771], ["Ge", 0.5041, 0.9959, 0.2771], ["Ge", 0.7459, 0.2541, 0.2771], ["Ge", 0.5041, 0.4959, 0.2771], ["Ge", 0.7459, 0.7541, 0.2771], ["Ge", 0.125, 0.375, 0.2299], ["Sn", 0.375, 0.125, 0.2299], ["Ge", 0.125, 0.875, 0.2299], ["Sn", 0.375, 0.625, 0.2299], ["Ge", 0.625, 0.375, 0.2299], ["Sn", 0.875, 0.125, 0.2299], ["Ge", 0.625, 0.875, 0.2299], ["Sn", 0.875, 0.625, 0.2299], ["Ge", 0.0041, 0.2541, 0.1827], ["Ge", 0.2459, 0.9959, 0.1827], ["Ge", 0.0041, 0.7541, 0.1827], ["Ge", 0.2459, 0.4959, 0.1827], ["Ge", 0.5041, 0.2541, 0.1827], ["Ge", 0.7459, 0.9959, 0.1827], ["Ge", 0.5041, 0.7541, 0.1827], ["Ge", 0.7459, 0.4959, 0.1827], ["Ge", 0.125, 0.125, 0.1385], ["Ge", 0.375, 0.375, 0.1385], ["Ge", 0.125, 0.625, 0.1385], ["Ge", 0.375, 0.875, 0.1385], ["Ge", 0.625, 0.125, 0.1385], ["Ge", 0.875, 0.375, 0.1385], ["Ge", 0.625, 0.625, 0.1385], ["Ge", 0.875, 0.875, 0.1385], ["Ge", 0.997, 0.0009, 0.0957], ["Ge", 0.2544, 0.2512, 0.0953], ["Ge", 0.0001, 0.4962, 0.0937], ["Ge", 0.2524, 0.7518, 0.0942], ["Ge", 0.5013, 0.9981, 0.092], ["Ge", 0.748, 0.2534, 0.0915], ["Ge", 0.4969, 0.5005, 0.0902], ["Ge", 0.7485, 0.751, 0.0925], ["Ge", 0.122, 0.3643, 0.0526], ["Sn", 0.3893, 0.1424, 0.0419], ["Ge", 0.1364, 0.8908, 0.0558], ["Sn", 0.3629, 0.6262, 0.037], ["Ge", 0.628, 0.3811, 0.0446], ["Sn", 0.8642, 0.1102, 0.0416], ["Ge", 0.6182, 0.867, 0.0462], ["Sn", 0.8788, 0.6255, 0.042], ["Ge", 0.0264, 0.226, 0.0061], ["Ge", 0.2272, 0.0279, 0.0057], ["Ge", 0.0273, 0.7699, 0.0104], ["Ge", 0.2382, 0.4633, 0.9993], ["Ge", 0.5467, 0.2426, 0.9919], ["Ge", 0.7125, 0.9948, 0.9943], ["Ge", 0.5186, 0.744, 0.9917], ["Ge", 0.7176, 0.5251, 0.9953], ["O", 0.6654, 0.3229, 0.6857], ["Zr", 0.5146, 0.9906, 0.8095], ["Zr", 0.3197, 0.3991, 0.9113], ["Zr", 0.9461, 0.0698, 0.5784], ["O", 0.4829, 0.161, 0.8225], ["O", 0.3584, 0.0897, 0.5578], ["O", 0.6619, 0.9076, 0.833], ["Zr", 0.7879, 0.3529, 0.6382], ["Zr", 0.9018, 0.3229, 0.5348], ["O", 0.2854, 0.0381, 0.868], ["O", 0.9823, 0.5515, 0.9061], ["O", 0.1193, 0.4014, 0.7691], ["O", 0.9594, 0.8777, 0.5864], ["O", 0.8816, 0.4944, 0.6342], ["Zr", 0.6304, 0.5116, 0.8981], ["Zr", 0.6117, 0.1867, 0.7262], ["Zr", 0.5861, 0.364, 0.5604], ["O", 0.8853, 0.2485, 0.7935], ["O", 0.742, 0.471, 0.9441], ["Zr", 0.5318, 0.4472, 0.6799], ["O", 0.9813, 0.3091, 0.9629], ["O", 0.1104, 0.7433, 0.5087], ["Zr", 0.4007, 0.6733, 0.8707], ["O", 0.7674, 0.3629, 0.5712], ["O", 0.8382, 0.1456, 0.5319], ["O", 0.3821, 0.2522, 0.8874], ["O", 0.8153, 0.7781, 0.5037], ["O", 0.0414, 0.7928, 0.6575], ["Zr", 0.2778, 0.7801, 0.7637], ["Zr", 0.7076, 0.5987, 0.7729], ["O", 0.171, 0.4855, 0.9476], ["Zr", 0.6481, 0.7267, 0.6853], ["O", 0.4233, 0.3145, 0.6535], ["Zr", 0.1335, 0.6551, 0.9155], ["O", 0.461, 0.1103, 0.7177], ["Zr", 0.9021, 0.8824, 0.9207], ["Zr", 0.9004, 0.1284, 0.8484], ["O", 0.0776, 0.1391, 0.8345], ["O", 0.0405, 0.1635, 0.7309], ["O", 0.6003, 0.367, 0.8589], ["O", 0.4131, 0.3344, 0.5723], ["O", 0.235, 0.9933, 0.6756], ["O", 0.5853, 0.6746, 0.8788], ["O", 0.4078, 0.907, 0.7658], ["Zr", 0.9015, 0.6523, 0.8551], ["O", 0.9005, 0.3066, 0.693], ["O", 0.3348, 0.5382, 0.6008], ["Zr", 0.0182, 0.3829, 0.9097], ["O", 0.0354, 0.2131, 0.5491], ["O", 0.7745, 0.0273, 0.5953], ["O", 0.9994, 0.5171, 0.7146], ["O", 0.1921, 0.5263, 0.4853], ["O", 0.6135, 0.4325, 0.6198], ["Zr", 0.9662, 0.8163, 0.5286], ["O", 0.4979, 0.8171, 0.9423], ["Zr", 0.2544, 0.1926, 0.8421], ["O", 0.905, 0.9989, 0.8041], ["O", 0.5425, 0.8713, 0.6805], ["Zr", 0.9738, 0.6113, 0.6644], ["O", 0.2808, 0.7652, 0.9034], ["O", 0.34, 0.5001, 0.6846], ["Zr", 0.0946, 0.0552, 0.7775], ["O", 0.8402, 0.3454, 0.477], ["O", 0.6815, 0.0933, 0.6776], ["O", 0.3275, 0.3854, 0.8165], ["Zr", 0.889, 0.8797, 0.6644], ["O", 0.7262, 0.1781, 0.859], ["O", 0.2484, 0.5533, 0.8769], ["O", 0.7283, 0.8386, 0.6412], ["O", 0.6552, 0.5579, 0.7127], ["O", 0.3398, 0.369, 0.9744], ["O", 0.5683, 0.952, 0.5714], ["Zr", 0.1762, 0.4868, 0.7136], ["O", 0.5896, 0.193, 0.5876], ["O", 0.7696, 0.5246, 0.8547], ["O", 0.5691, 0.5261, 0.7978], ["O", 0.1235, 0.7027, 0.9746], ["O", 0.2781, 0.3007, 0.5025], ["O", 0.4962, 0.4626, 0.5134], ["Zr", 0.6309, 0.9825, 0.6352], ["O", 0.6223, 0.1105, 0.9791], ["O", 0.9248, 0.0366, 0.8996], ["O", 0.8399, 0.7053, 0.6836], ["O", 0.1261, 0.1266, 0.9834], ["Zr", 0.9517, 0.3579, 0.7517], ["O", 0.5272, 0.0203, 0.8935], ["O", 0.2464, 0.1269, 0.784], ["O", 0.6147, 0.6303, 0.9739], ["Zr", 0.3161, 0.4699, 0.5374], ["O", 0.1439, 0.3411, 0.6737], ["O", 0.2982, 0.8228, 0.6087], ["O", 0.8555, 0.9209, 0.7222], ["Zr", 0.4967, 0.3665, 0.7966], ["O", 0.6288, 0.0177, 0.4894], ["Zr", 0.7747, 0.8986, 0.7778], ["Zr", 0.2042, 0.1996, 0.5526], ["Zr", 0.6268, 0.8453, 0.8921], ["Zr", 0.5592, 0.1924, 0.8849], ["O", 0.5055, 0.6368, 0.6587], ["Zr", 0.4245, 0.1815, 0.6131], ["Zr", 0.272, 0.3885, 0.6298], ["O", 0.3287, 0.6692, 0.8136], ["O", 0.4512, 0.5162, 0.9027], ["Zr", 0.2018, 0.5241, 0.8128], ["O", 0.0504, 0.5907, 0.8282], ["O", 0.3186, 0.7756, 0.7014], ["O", 0.0159, 0.7697, 0.8906], ["O", 0.73, 0.9229, 0.9439], ["O", 0.2876, 0.9635, 0.9612], ["O", 0.9483, 0.8699, 0.9797], ["O", 0.157, 0.5872, 0.6579], ["Zr", 0.3976, 0.9608, 0.6986], ["O", 0.9065, 0.3128, 0.8701], ["O", 0.4547, 0.8442, 0.8561], ["Zr", 0.7651, 0.3475, 0.8274], ["O", 0.2487, 0.2109, 0.6159], ["O", 0.2083, 0.6122, 0.755], ["O", 0.1527, 0.8896, 0.7714], ["O", 0.1545, 0.1227, 0.4811], ["O", 0.192, 0.3824, 0.5713], ["O", 0.331, 0.646, 0.5295], ["O", 0.5553, 0.2929, 0.9394], ["O", 0.9911, 0.9744, 0.509], ["Zr", 0.334, 0.6617, 0.6482], ["Zr", 0.027, 0.2034, 0.6701], ["O", 0.9941, 0.4613, 0.518], ["O", 0.4881, 0.3534, 0.7349], ["O", 0.8246, 0.722, 0.8019], ["O", 0.1675, 0.3283, 0.8815], ["O", 0.9141, 0.2263, 0.6179], ["O", 0.4176, 0.8963, 0.5023], ["O", 0.8257, 0.4616, 0.7766], ["O", 0.6435, 0.0258, 0.7667], ["O", 0.7929, 0.7719, 0.889], ["Zr", 0.3604, 0.9319, 0.9067], ["Zr", 0.6764, 0.091, 0.5427], ["O", 0.6543, 0.2821, 0.7816], ["Zr", 0.1494, 0.92, 0.6302], ["O", 0.1334, 0.0328, 0.5815], ["O", 0.6434, 0.62, 0.4813], ["O", 0.6663, 0.7629, 0.7473], ["Zr", 0.4027, 0.9256, 0.564], ["O", 0.6381, 0.2512, 0.5086], ["O", 0.996, 0.0291, 0.649], ["O", 0.4465, 0.0199, 0.6347]]}, "definitions": "The barrier for holes is the channel's valence edge less the insulator's, and that for electrons is the insulator's conduction edge less the channel's. By our own rule, the glass's valence edge passes over one filled level for every 20 anions, which in oxides usually puts it 0.2 to 0.7 eV under the highest, and with nitrogen can put it further. Its conduction edge passes over up to as many empty levels that are spread over fewer than ten atoms.", "notes_on_the_results": {"caveats": ["The channel has next to no gap in this calculation, and any that the real one has would lower the barrier for electrons."]}, "run_times": ["r²SCAN and HSE06 on the channel's crystal in our DFT code (8 atoms): 55 s on 16 vCPUs (Intel Xeon).", "melt, quench and vibrations of the glass with PET-MAD, 6 runs (99 atoms): 888 to 1,535 s each on 4 vCPUs (AMD EPYC, Intel Xeon).", "r²SCAN relaxation of the glass in our DFT code, 6 runs (99 atoms): 70 to 394 s each on 16 vCPUs (AMD EPYC, Intel Xeon).", "levels of the glass in our DFT code, once with HSE06 and twice with dielectric-dependent PBE0, 6 runs (99 atoms): 195 to 486 s each on 16 vCPUs (AMD EPYC, Intel Xeon).", "melt and quench of the insulator on the channel with PET-MAD, 10 runs (233 atoms): 625 to 1,670 s each on 16 vCPUs (AMD EPYC, Intel Xeon).", "r²SCAN relaxation of the stack in our DFT code, 10 runs (233 atoms): 203 to 635 s each on 16 vCPUs (AMD EPYC, Intel Xeon)."]}